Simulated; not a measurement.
{"formula": "C24H30Cd2N2O10", "space_group": "P-1", "property": "electric field gradients and quadrupole couplings", "method": {"name": "r²SCAN+rVV10", "program": "dft", "known_error": "In our tests on 74 crystals, 83 quadrupole couplings of various elements lay typically 10% from the measured ones, and within 25% four times in five, though small ones can be far off."}, "notes": ["The gradients are for atoms at rest. Vzz is the tensor's principal value of largest size. A coupling is the size of eQVzz/h, for the isotope's tabulated quadrupole moment Q (Stone, IAEA, INDC(NDS)-0833, 2021). A site's number counts its element's sites in the structure's order.", "Our tests had no ²H, and no ¹⁴N in a molecule. Where water or a CH₃, NH₃ or NH₄ group turns, a measured coupling is an average, and can be far smaller.", "The remaining notes are on the crystal's structure and ground state.", "The gap in r²SCAN+rVV10 is typically 20 to 30% too narrow, by our tests."], "caution": "Some of these results are doubtful; see the notes after them.", "structure": {"cell": {"a": 5.774, "b": 9.595, "c": 12.043, "alpha": 106.26, "beta": 108.92, "gamma": 91.7}, "sites": [["N", "2i", 0.0165, -0.0025, 0.3815], ["H", "2i", 0.0417, 0.3745, 0.3085], ["H", "2i", 0.0968, 0.7939, 0.5793], ["H", "2i", 0.038, 0.3758, 0.9437], ["H", "2i", 0.1615, 0.0502, 0.6717], ["H", "2i", 0.1374, 0.792, 0.3776], ["H", "2i", 0.1757, 0.4463, 0.1552], ["H", "2i", 0.2021, 0.8919, 0.9404], ["H", "2i", 0.1858, 0.1891, 0.5272], ["H", "2i", 0.1911, 0.5483, 0.5383], ["H", "2i", 0.3096, 0.8502, 0.8317], ["H", "2i", 0.3281, 0.9414, 0.501], ["H", "2i", 0.4516, 0.4625, 0.5797], ["H", "2i", 0.3221, 0.1911, 0.9448], ["H", "2i", 0.423, 0.6731, -0.0107], ["H", "2i", 0.53, 0.352, 0.7409], ["Cd", "2i", 0.1855, 0.0563, 0.2504], ["C", "2i", -0.0014, 0.1343, 0.4715], ["C", "2i", 0.0215, 0.4917, 0.1782], ["C", "2i", 0.0548, 0.5498, 0.7362], ["C", "2i", 0.0997, 0.4095, 0.878], ["C", "2i", 0.1364, 0.8944, 0.446], ["C", "2i", 0.2554, 0.4945, 0.7073], ["C", "2i", 0.345, 0.5422, 0.6184], ["C", "2i", 0.3024, 0.3536, 0.8512], ["C", "2i", 0.3763, 0.3965, 0.7649], ["C", "2i", 0.4143, 0.8469, 0.1421], ["C", "2i", 0.5036, 0.6907, 0.6706], ["C", "2i", 0.4461, 0.2584, 0.922], ["O", "2i", 0.1965, 0.9106, 0.8628], ["O", "2i", 0.2163, 0.8815, 0.0772], ["O", "2i", 0.4079, 0.2693, 0.4005], ["O", "2i", 0.5469, 0.7692, 0.7806], ["O", "2i", 0.5039, 0.0976, 0.7422]], "relaxed_in": "r²SCAN+rVV10", "starting_structure": "a measured one from the Crystallography Open Database"}, "values": {"sites": {"N": {"Vzz_1e21_V_per_m2": -6.92, "asymmetry": 0.39, "Vzz_axis": "at 59° to the line to its nearest atom, an H", "isotope": "14N", "quadrupole_coupling_size_MHz": 3.42, "highest_NQR_line_MHz": 2.9}, "H1": {"Vzz_1e21_V_per_m2": 2.84, "asymmetry": 0.08, "isotope": "2H", "quadrupole_coupling_size_MHz": 0.196, "highest_NQR_line_MHz": 0.151}, "H2": {"Vzz_1e21_V_per_m2": 2.77, "asymmetry": 0.06, "isotope": "2H", "quadrupole_coupling_size_MHz": 0.192, "highest_NQR_line_MHz": 0.147}, "H3": {"Vzz_1e21_V_per_m2": 2.84, "asymmetry": 0.07, "isotope": "2H", "quadrupole_coupling_size_MHz": 0.196, "highest_NQR_line_MHz": 0.151}, "H4": {"Vzz_1e21_V_per_m2": 2.88, "asymmetry": 0.11, "isotope": "2H", "quadrupole_coupling_size_MHz": 0.199, "highest_NQR_line_MHz": 0.155}, "H5": {"Vzz_1e21_V_per_m2": 2.69, "asymmetry": 0.06, "isotope": "2H", "quadrupole_coupling_size_MHz": 0.186, "highest_NQR_line_MHz": 0.142}, "H6": {"Vzz_1e21_V_per_m2": 2.84, "asymmetry": 0.06, "isotope": "2H", "quadrupole_coupling_size_MHz": 0.196, "highest_NQR_line_MHz": 0.15}, "H7": {"Vzz_1e21_V_per_m2": 2.98, "asymmetry": 0.16, "isotope": "2H", "quadrupole_coupling_size_MHz": 0.206, "highest_NQR_line_MHz": 0.163}, "H8": {"Vzz_1e21_V_per_m2": 2.66, "asymmetry": 0.06, "isotope": "2H", "quadrupole_coupling_size_MHz": 0.184, "highest_NQR_line_MHz": 0.141}, "H9": {"Vzz_1e21_V_per_m2": 2.73, "asymmetry": 0.04, "isotope": "2H", "quadrupole_coupling_size_MHz": 0.189, "highest_NQR_line_MHz": 0.143}, "H10": {"Vzz_1e21_V_per_m2": 3.44, "asymmetry": 0.12, "isotope": "2H", "quadrupole_coupling_size_MHz": 0.238, "highest_NQR_line_MHz": 0.186}, "H11": {"Vzz_1e21_V_per_m2": 2.71, "asymmetry": 0.05, "isotope": "2H", "quadrupole_coupling_size_MHz": 0.187, "highest_NQR_line_MHz": 0.143}, "H12": {"Vzz_1e21_V_per_m2": 2.64, "asymmetry": 0.06, "isotope": "2H", "quadrupole_coupling_size_MHz": 0.182, "highest_NQR_line_MHz": 0.139}, "H13": {"Vzz_1e21_V_per_m2": 2.65, "asymmetry": 0.05, "isotope": "2H", "quadrupole_coupling_size_MHz": 0.183, "highest_NQR_line_MHz": 0.139}, "H14": {"Vzz_1e21_V_per_m2": 2.68, "asymmetry": 0.05, "isotope": "2H", "quadrupole_coupling_size_MHz": 0.185, "highest_NQR_line_MHz": 0.141}, "H15": {"Vzz_1e21_V_per_m2": 2.86, "asymmetry": 0.08, "isotope": "2H", "quadrupole_coupling_size_MHz": 0.197, "highest_NQR_line_MHz": 0.152}, "Cd": {"Vzz_1e21_V_per_m2": -5.85, "asymmetry": 0.43}, "C1": {"Vzz_1e21_V_per_m2": 2.57, "asymmetry": 0.29}, "C2": {"Vzz_1e21_V_per_m2": 3.1, "asymmetry": 0.08}, "C3": {"Vzz_1e21_V_per_m2": 2.7, "asymmetry": 0.19}, "C4": {"Vzz_1e21_V_per_m2": 2.66, "asymmetry": 0.13}, "C5": {"Vzz_1e21_V_per_m2": 2.6, "asymmetry": 0.3}, "C6": {"Vzz_1e21_V_per_m2": 2.83, "asymmetry": 0.41}, "C7": {"Vzz_1e21_V_per_m2": -0.83, "asymmetry": 1.0}, "C8": {"Vzz_1e21_V_per_m2": 2.78, "asymmetry": 0.49}, "C9": {"Vzz_1e21_V_per_m2": 2.67, "asymmetry": 0.07}, "C10": {"Vzz_1e21_V_per_m2": 4.15, "asymmetry": 0.4}, "C11": {"Vzz_1e21_V_per_m2": 4.1, "asymmetry": 0.31}, "C12": {"Vzz_1e21_V_per_m2": 0.96, "asymmetry": 0.78}, "O1": {"Vzz_1e21_V_per_m2": -13.2, "asymmetry": 0.68, "isotope": "17O", "quadrupole_coupling_size_MHz": 8.15, "highest_NQR_line_MHz": 2.27}, "O2": {"Vzz_1e21_V_per_m2": -9.98, "asymmetry": 0.91, "isotope": "17O", "quadrupole_coupling_size_MHz": 6.17, "highest_NQR_line_MHz": 1.66}, "O3": {"Vzz_1e21_V_per_m2": -10.4, "asymmetry": 0.78, "isotope": "17O", "quadrupole_coupling_size_MHz": 6.44, "highest_NQR_line_MHz": 1.76}, "O4": {"Vzz_1e21_V_per_m2": -11.6, "asymmetry": 0.61, "isotope": "17O", "quadrupole_coupling_size_MHz": 7.17, "highest_NQR_line_MHz": 2.02}, "O5": {"Vzz_1e21_V_per_m2": -10.7, "asymmetry": 0.73, "isotope": "17O", "quadrupole_coupling_size_MHz": 6.61, "highest_NQR_line_MHz": 1.83}}}, "ground_state": {"method": "r²SCAN+rVV10", "program": "dft", "energy_above_hull_meV_per_atom": 117, "magnetic_order": "none"}, "notes_on_the_results": {"notes": ["By Löwdin's projections, N's p orbital along the axis of Vzz holds 1.67 electrons, and the two across it 1.22 each on average. These counts move charge from anions to cations, so they compare only between sites with like neighbours, and to about 0.03 electron. In our tests such counts followed large changes of a gradient, but not always those of about 10%.", "Where the asymmetry is near 1, Vzz's sign and axis say little.", "The remaining notes are on the crystal's structure and ground state.", "The crystal's relaxation moved far from the starting structure.", "Its volume ends 7% smaller than in the measured structure from which it began. The calculation leaves out thermal and zero-point expansion."]}, "run_times": {"this_property": ["r²SCAN+rVV10 single point with electric field gradients (68 atoms, 72 k-points): 35 s on 16 vCPUs (AMD EPYC).", "r²SCAN+rVV10 single point (68 atoms, 72 k-points): 48 s on 16 vCPUs (AMD EPYC).", "Together these used 22 vCPU-minutes."]}}